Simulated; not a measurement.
{"formula": "KCu2NbSe4", "space_group": "Ama2", "property": "refractive index and optical absorption", "method": {"name": "r²SCAN+rVV10 by independent particles, moved to HSE06's gap, without excitons, local fields, phonons or spin–orbit coupling", "program": "dft", "known_error": "In our tests on 54 crystals with direct gaps over 1.2 eV, it missed the refractive index measured below the gap by 3% on average, while Abbe numbers were about a quarter too high, and absorption near the edge was often only half the measured."}, "notes": ["The onsets share the error of HSE06's gap. In our tests on nine compounds of Cu with an early transition metal, HSE06 was usually too wide, by 0.3 eV on average, and in two such oxides of Ag it was within 0.25.", "Coordinates of k are in the reciprocal axes of the conventional cell.", "The remaining notes are on the crystal's structure and ground state.", "r²SCAN+rVV10 puts Cu's and Ag's filled d levels too high, so such a compound's gap is typically 0.6 to 1.1 eV too narrow, and can close."], "values": {"refractive_index_at_long_wavelengths": 2.56, "electronic_permittivity": 6.58, "refractive_index_at_589_nm": 2.88, "refractive_index_at_589_nm_by_polarisation": {"along a": 2.84, "along b": 2.84, "along c": 2.96}, "birefringence_at_long_wavelengths": 0.099, "birefringence_at_589_nm": 0.117, "abbe_number": null, "onset_of_direct_absorption_at_1_per_μm_eV": 2.45, "onset_above_band_gap_eV": 0.23, "onset_of_direct_absorption_at_10_per_μm_eV": 2.79, "direct_absorption_at_589_nm_per_μm": 0, "efficiency_of_an_ideal_solar_cell_0.5_μm_thick_by_direct_absorption_percent": 12.8}, "structure": {"cell": {"a": 7.62, "b": 18.814, "c": 5.639}, "sites": [["K", "4b", 0.25, 0.1822, 0], ["Cu", "4a", 0, 0, 0.2634], ["Cu", "4b", 0.25, 0.3929, 0.2453], ["Nb", "4b", 0.25, 0.3895, 0.7454], ["Se", "4b", 0.25, 0.2868, 0.4904], ["Se", "4b", 0.25, 0.4972, 0.4972], ["Se", "8c", 0.0089, 0.1076, 0.4964]], "relaxed_in": "r²SCAN+rVV10", "starting_structure": "a measured one from the Crystallography Open Database"}, "ground_state": {"method": "r²SCAN+rVV10", "program": "dft", "energy_above_hull_meV_per_atom": 0, "magnetic_order": "none"}, "notes_on_the_results": {"notes": ["Every transition is moved up by 0.63 eV, which makes the least direct gap 2.24 eV, as in HSE06. The band gap in HSE06 is 2.21 eV, and without phonons nothing is absorbed between the two.", "The transition across r²SCAN+rVV10's least direct gap, at the zone-boundary point k = (0, 0.5, 0.5), is weak: its Kane energy 2|p|²/m is 0.01 eV, as a mean over polarisations (0.04 along a, 0.00 along b and 0.00 along c). The first transition at that point whose mean Kane energy is 1 eV or more lies 1.69 eV higher.", "The polarisations' onsets lie close together: their spread, from where one reaches 1 per μm to where all do, is 0.07 eV.", "Up to 9 eV, the mean ε₂, smoothed, has peaks of 7.4 at 3.3 eV, 8.3 at 4.0 eV and 5.8 at 5.6 eV.", "The mean index rises by 0.4031 from 656 to 486 nm, for an Abbe number of 4.7, which doesn't count, since the crystal absorbs at or near those wavelengths.", "Sunlight (AM1.5G) offers 10.4 mA/cm² above the band gap of 2.21 eV, of which a film 500 nm thick on a mirror, with no reflection at its front, absorbs 7.3. With only the radiative loss of a perfect absorber with that gap, a film's efficiency would be 12.8%."]}, "run_times": {"this_property": ["HSE06 single point with band energies (16 atoms, 36 k-points, bands at 5 k-points): 92 s on 16 vCPUs (AMD EPYC).", "r²SCAN+rVV10 single point with independent-particle optics, 2 runs (16 atoms, 48 k-points): 98 s (1 k-point for the optics, 39 empty bands) and 19 min (84 empty bands) on 4 vCPUs (AMD EPYC).", "Together these used 1.8 vCPU-hours."]}}